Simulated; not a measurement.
{"formula": "TlRa2SbO6", "space_group": "Fm-3m", "property": "Mössbauer parameters", "of": {"nucleus": "121Sb"}, "method": {"name": "r²SCAN", "program": "dft", "known_error": "In our tests its isomer shifts missed 16 measured ones by 0.5 mm/s on average, and its quadrupole couplings missed 83 measured ones of various elements, three of them Sb's, by 10% in the median."}, "notes": ["The parameters are for atoms at rest. Velocities are for the γ ray of 37.13 keV.", "The isomer shift is against InSb, from the density at the nucleus by a straight line that is fitted to the measured shifts of 16 sites. In our tests that line put InSb itself at +0.47 mm/s, and not at zero. How well it ranks similar crystals hasn't been tested.", "The values leave out spin–orbit coupling.", "The remaining notes are on the crystal's structure and ground state.", "Nearly all the compounds of Ra from which the hull is built are copies of like elements' compounds, so a missing competing phase is likelier than usual."], "caution": "The crystal's structure or ground state is in some doubt; see the notes after the results.", "values": {"sites": {"Sb": {"isomer_shift_mm_per_s": 7.67, "quadrupole_coupling_mm_per_s": 0}}}, "structure": {"cell": {"a": 8.519}, "sites": [["Tl", "4a", 0, 0, 0], ["Ra", "8c", 0.25, 0.25, 0.25], ["Sb", "4b", 0.5, 0.5, 0.5], ["O", "24e", 0.2651, 0, 0]], "relaxed_in": "r²SCAN", "starting_structure": "a guess, made by putting other elements into another crystal's structure, with its cell estimated from like compounds, by learned potentials and a fit to DFT's volumes"}, "ground_state": {"method": "r²SCAN", "program": "dft", "energy_above_hull_meV_per_atom": 0, "magnetic_order": "none"}, "notes_on_the_results": {"notes": ["By Löwdin's projections, Sb's valence shell holds 0.95 s and 1.78 p electrons. These counts move charge from anions to cations, so they compare only between sites with like neighbours, and to about 0.03 electron. In a few test crystals an s electron was worth about −19 mm/s of shift, and a p electron +1.", "The remaining notes are on the crystal's structure and ground state.", "The ground state's bands, in r²SCAN, touch or overlap only slightly, and that functional can close a real gap."]}, "run_times": {"this_property": ["r²SCAN single point with electric field gradients (10 atoms, 14×14×14 k-mesh): 4 s on 16 vCPUs (AMD EPYC).", "r²SCAN single point with electric field gradients (10 atoms, 11×11×11 k-mesh): 18 s on 4 vCPUs (Intel Xeon).", "r²SCAN single point (10 atoms, 8×8×8 k-mesh): 22 s on 4 vCPUs (Intel Xeon).", "Together these used 3.7 vCPU-minutes."]}}